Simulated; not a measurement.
{"formula": "Sr19Cu19O41", "space_group": "Cmmm", "property": "magnetic ground state among collinear orders", "method": {"name": "r²SCAN", "program": "dft", "known_error": "On oxides and halides that come out as metals without a U in our tests, it told rightly whether a magnet has a net moment or is an antiferromagnet in 25 of 44, and gave moments to 32 of 38 that have no magnetic order. Its competing phases and elements may have used any of our builds. Put on one zero, their energies agreed within 0.13 meV per atom in nine of ten, but about one magnetic run in fifty ended in another state."}, "notes": ["The moments are spins alone, and a site's is that within a sphere whose radius is about 0.4 of its atom's shortest bond.", "A label such as Cu1 counts that element's sites, in the structure's order.", "Without a U, r²SCAN can turn an insulating oxide or halide with moments into a metal.", "r²SCAN can give a metal moments that are too large, or that the real one lacks, and can choose the wrong order."], "caution": "Some of these results are doubtful; see the notes after them.", "structure": {"cell": {"a": 5.52, "b": 105.177, "c": 3.528}, "sites": [["Sr", "2a", 0, 0, 0], ["Sr", "4i", 0, 0.0537, 0], ["Sr", "4i", 0, 0.1046, 0], ["Sr", "4i", 0, 0.1582, 0], ["Sr", "4i", 0, 0.2107, 0], ["Sr", "4i", 0, 0.2631, 0], ["Sr", "4i", 0, 0.3156, 0], ["Sr", "4i", 0, 0.368, 0], ["Sr", "4i", 0, 0.4205, 0], ["Sr", "4i", 0, 0.4746, 0], ["Cu", "2c", 0.5, 0, 0.5], ["Cu", "4j", 0, 0.0271, 0.5], ["Cu", "4j", 0, 0.0787, 0.5], ["Cu", "4j", 0, 0.1321, 0.5], ["Cu", "4j", 0, 0.1845, 0.5], ["Cu", "4j", 0, 0.2369, 0.5], ["Cu", "4j", 0, 0.2893, 0.5], ["Cu", "4j", 0, 0.3417, 0.5], ["Cu", "4j", 0, 0.3935, 0.5], ["Cu", "4j", 0, 0.4478, 0.5], ["O", "2b", 0.5, 0, 0], ["O", "4f", 0.25, 0.25, 0.5], ["O", "4i", 0, 0.08, 0], ["O", "8q", 0.2297, 0.0145, 0.5], ["O", "8q", 0.2313, 0.4351, 0.5], ["O", "8q", 0.2289, 0.406, 0.5], ["O", "8q", 0.2488, 0.1453, 0.5], ["O", "8q", 0.2506, 0.2239, 0.5], ["O", "8q", 0.2504, 0.3024, 0.5], ["O", "8q", 0.2496, 0.3285, 0.5], ["O", "8q", 0.2484, 0.3807, 0.5], ["O", "8q", 0.2506, 0.4603, 0.5]], "relaxed_in": "r²SCAN", "starting_structure": "a calculated one from the Materials Project"}, "values": {"magnetic_order": "ferrimagnetic", "kind_of_order_is_decided_in_this_method": false, "net_moment_μB_per_formula_unit": 0.54, "magnetisation_T": 0.006, "site_moments_μB": {"Cu1": 0.1, "Cu3": [0.1, 0.01], "Cu4": [0.44, -0.44], "Cu5": [0.44, -0.44], "Cu6": [0.45, -0.45], "Cu7": [0.45, -0.45], "Cu8": [0.42, -0.42], "O1": 0.11, "O3": 0.07, "O6": [0.04, -0.04]}, "spin_polarisation_at_fermi_level_percent": -29, "list_of_orders": [{"order": "the ground state's order (spins opposed in all of the Cu4–Cu4 pairs at 3.53 Å, all of the Cu6–Cu7 pairs at 3.90 Å, all of the Cu4–Cu8 pairs at 3.90 Å, all of the Cu5–Cu7 pairs at 3.90 Å, all of the Cu5–Cu8 pairs at 3.90 Å and all of the Cu6–Cu6 pairs at 3.91 Å)", "energy_meV_per_magnetic_atom": -7.3}, {"order": "spins opposed in none of the Cu4–Cu4 pairs at 3.53 Å, all of the Cu6–Cu7 pairs at 3.90 Å, all of the Cu4–Cu8 pairs at 3.90 Å, all of the Cu5–Cu7 pairs at 3.90 Å, all of the Cu5–Cu8 pairs at 3.90 Å and all of the Cu6–Cu6 pairs at 3.91 Å", "energy_meV_per_magnetic_atom": -5.3}, {"order": "spins opposed in all of the Cu4–Cu4 pairs at 3.53 Å, all of the Cu6–Cu7 pairs at 3.90 Å, all of the Cu4–Cu8 pairs at 3.90 Å, all of the Cu5–Cu7 pairs at 3.90 Å, all of the Cu5–Cu8 pairs at 3.90 Å and none of the Cu6–Cu6 pairs at 3.91 Å", "energy_meV_per_magnetic_atom": -0.8}, {"order": "spins opposed in none of the Cu4–Cu4 pairs at 3.53 Å, all of the Cu6–Cu7 pairs at 3.90 Å, all of the Cu4–Cu8 pairs at 3.90 Å, all of the Cu5–Cu7 pairs at 3.90 Å, all of the Cu5–Cu8 pairs at 3.90 Å and none of the Cu6–Cu6 pairs at 3.91 Å", "energy_meV_per_magnetic_atom": 0}]}, "ground_state": {"method": "r²SCAN", "program": "dft", "energy_above_hull_meV_per_atom": 24}, "notes_on_the_results": {"notes": ["By their coarse meshes of k-points, the list's energies can be several meV off.", "The polarisation is averaged over about 0.1 eV, and is negative since it favours the minority spin.", "The magnetic order is undecided, since the lowest states are too close to rank with confidence. One of them has a net moment of 1.2 μB per formula unit, and the values are for another. Spins are opposed in all of the Cu4–Cu4 pairs at 3.53 Å and in all of the Cu5–Cu5 pairs at 3.53 Å. The pairs that O bridges at over 140° are Cu–O–Cu at 3.90 Å (179 to 180°), all opposed.", "This is the lowest state found from 18 collinear starts. The list's distances and energies, per magnetic atom, are from rougher runs with fewer k-points, on the structure relaxed from parallel spins. With the full k-points, and relaxed only where that promised a gain, this state lies 8.6 meV per magnetic atom below the state that parallel spins led to. Relaxing this order promised next to no gain, so its structure is the one to which the parallel start relaxed. Some spins of a parallel start turned over by themselves, so there is no relaxed parallel state to compare with. The list leaves out further states, from +8.2 up. The atoms that count as magnetic here are 53% of the Cu."]}}